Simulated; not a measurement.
{"formula": "Ba2AuGaP", "space_group": "P2_1/m", "property": "band gap", "method": {"name": "HSE06, without phonons or spin–orbit coupling, but for the values that name the coupling", "program": "dft", "known_error": "In our tests HSE06 closed several narrow gaps, of up to 0.3 eV, and an optical one of 0.75 eV. A zero can also be false where the real crystal has a lower symmetry."}, "values": {"band_gap_eV": 0.0, "band_gap_with_spin_orbit_eV": 0.0}, "structure": {"cell": {"a": 7.716, "b": 4.803, "c": 8.1, "beta": 94.19}, "sites": [["Ba", "2e", 0.1883, 0.25, 0.4995], ["Ba", "2e", 0.2417, 0.25, 0.9874], ["Au", "2e", 0.5532, 0.25, 0.3092], ["Ga", "2e", 0.5676, 0.25, 0.692], ["P", "2e", 0.8739, 0.25, 0.7647]], "relaxed_in": "r²SCAN+rVV10", "starting_structure": "a calculated one from the Alexandria database"}, "ground_state": {"method": "r²SCAN+rVV10", "program": "dft", "energy_above_hull_meV_per_atom": 57, "band_gap_eV": 0.0, "band_gap_with_spin_orbit_eV": 0.0, "magnetic_order": "none"}, "notes_on_the_results": {"notes": ["When HSE06 is made self-consistent with spin–orbit coupling, there is still no gap."]}, "run_times": {"this_property": ["HSE06 single point with band energies (10 atoms, 54 k-points, bands at 13 k-points): 34 s on 16 vCPUs (AMD EPYC).", "r²SCAN+SOC single point with band energies (10 atoms, 90 k-points, with a search for the band edges over many further k-points): 47 s on 16 vCPUs (AMD EPYC).", "HSE06+SOC single point with band energies (10 atoms, 54 k-points, bands at 4 k-points): 2.5 min on 32 vCPUs (AMD EPYC).", "r²SCAN single point (10 atoms, 32 k-points): 8 s on 4 vCPUs (AMD EPYC).", "r²SCAN single point (10 atoms, 294 k-points): 11 s on 16 vCPUs (AMD EPYC).", "r²SCAN single point with band energies (10 atoms, 150 k-points, bands at 224 k-points): 20 s on 16 vCPUs (AMD EPYC).", "Together these used 1.8 vCPU-hours."]}}